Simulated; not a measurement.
{"formula": "La3Ni8In", "space_group": "R3m", "property": "plasma frequency and Fermi velocity", "method": {"name": "r²SCAN", "program": "The DFT code and BoltzTraP2 26.3.1", "known_error": "In our tests on 28 metals, its plasma frequencies missed the measured ones by 13% in the median and were mostly too high, most of all in the magnets Fe and FeSn, at 1.7 and 2.6 times the measured."}, "notes": ["BoltzTraP2 interpolated the bands from 290 irreducible k-points. The sums over the Fermi surface are at 300 K, without spin–orbit coupling. The plasma frequency is Drude's, unscreened. All electrons are taken to have one mean free path λ, which isn't calculated. Correlations that make electrons heavier are left out."], "structure": {"cell": {"a": 5.089, "c": 25.179}, "sites": [["La", "3a", 0, 0, 0], ["La", "3a", 0, 0, 0.1261], ["La", "3a", 0, 0, 0.5067], ["Ni", "3a", 0, 0, 0.3138], ["Ni", "3a", 0, 0, 0.8146], ["Ni", "9b", 0.1668, 0.8332, 0.9002], ["Ni", "9b", 0.1685, 0.8315, 0.3959], ["In", "3a", 0, 0, 0.6293]], "relaxed_in": "r²SCAN", "starting_structure": "a calculated one from the Alexandria database"}, "values": {"plasma_frequency_eV": 2.22, "rms_fermi_velocity_1e5_m_per_s": 2.23, "resistivity_times_mean_free_path_1e-16_ohm_m2": 23.8, "lowest_plasma_frequency_eV": 1.65, "highest_plasma_frequency_eV": 2.45, "resistivity_times_mean_free_path_along_best_axis_1e-16_ohm_m2": 19.8, "resistivity_times_mean_free_path_along_worst_axis_1e-16_ohm_m2": 40.3}, "ground_state": {"method": "r²SCAN", "program": "dft", "energy_above_hull_meV_per_atom": 65, "magnetic_order": "none"}, "notes_on_the_results": {"notes": ["The plasma frequency is 2.45 eV in the ab plane and 1.65 along c, with a root mean square of 2.22. On their own k-mesh, these sums have 0.59 states per eV and atom at the Fermi level.", "The resistivity times λ is 19.8 × 10⁻¹⁶ Ω m² in the ab plane and 40.3 along c, with a harmonic mean of 23.8."]}, "run_times": {"this_property": ["r²SCAN single point with band energies (12 atoms, 256 k-points, bands at 58 k-points): 40 s on 4 vCPUs (AMD EPYC).", "r²SCAN single point with band energies, 4 runs (12 atoms, 256 k-points): from 18 s (bands at 132 k-points) to 78 s (bands at 320 k-points) on 16 vCPUs, summing to 2.8 min.", "BoltzTraP2, band interpolation and Boltzmann transport, 3 runs (12 atoms, 9 bands): from 4 s (58 irreducible k-points) to 5 s (132 irreducible k-points) on 4 vCPUs (AMD EPYC), summing to 13 s.", "Together these used 48 vCPU-minutes."]}}